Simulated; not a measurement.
{"material": "amorphous Si₀.₇Al₀.₃O₁.₈₅ on monolayer MoTe₂", "family": "amorphous insulators on monolayer channels", "design": {"channel": "MoTe2", "host": "Si", "guest": "Al", "share": 0.3, "nitrogen": 0}, "what": "one periodic stack of amorphous Si₀.₇Al₀.₃O₁.₈₅ and monolayer MoTe₂, with two interfaces", "formula": "Al16Mo12H8O104Si38Te24", "method": "A stack is periodic, with one perfect trigonal prismatic sheet of 12 formula units between the two faces of a film of the insulator. The film was melted and quenched alone by the learned potential PET-MAD, with every mass set to 25 u, and four hydrogens on each face, which extra anions balance (two H₂O in an oxide). Restraints kept it within 21 Å, the anions apart, and each hydrogen on an anion near its face. That potential, with D3's dispersion, laid the sheet on the film and set the stack's height. Then r²SCAN+rVV10 relaxed its atoms for up to about eight steps at Γ, and r²SCAN at one other k-point lined up the sheet and the film's middle by the potentials at their atoms. The insulator's edges are medians over 6 cells of the glass alone, which PET-MAD quenched and r²SCAN relaxed. They are from PBE0 with 1/ε∞ of exact exchange, in one snapshot of PET-MAD's zero-point and 300 K vibrations. The sheet is cut from the 2H crystal, as r²SCAN+rVV10 relaxes that. Its edges are the free sheet's in HSE06, each moved as spin–orbit coupling moves r²SCAN's. The code is our DFT code, but for the crystal, the spin–orbit shifts and the glass's ε∞, which are VASP's.", "check_against_measurements": {"summary": "This method failed its check, against 20 barriers for holes by photoemission on MoS₂ and WS₂ of one or more layers. A change of insulator was 1.31 eV off (root mean square), where 0.5 was allowed and predicting no change gives 1.28. The values were 1.0 eV off, and the worst, one each of TiO₂ and ZnO, 2.5 eV. Three changes of channel on silica were 0.95 eV off, against 0.57. Six conduction edges by internal photoemission were from 0.4 eV too low to 1.4 eV too high. These figures are from before hydrogen was tethered to the anions in the melt. The channel's gap, which the barrier for electrons subtracts, is unchecked, as are the density, the permittivity and the bonds.", "properties": {}}, "caveats": ["The barriers rest on the dipoles of the film's faces, which the potential and the assumed amount of hydrogen set, and the standard errors leave that out. The potential feels no long-range field, and nothing keeps a film unpolarised. So a stack's barriers are for the film's middle, between faces whose own can differ by 2 eV. An insulator that is grown on a sheet may meet it quite differently, and its screening of the sheet's gap isn't included.", "A stack has a gap if r²SCAN gives it over 0.3 eV at its one k-point. The others are averaged in, and the mean is unsound if they are the majority.", "By our own rule, a cell is partly crystallised if its cations' strongest Bragg peak is over half a perfect crystal's. Glassy ones have 0.15 to 0.4 of it, and some lie between.", "The hybrid's gaps of these glasses can miss those of real films by about 2 eV either way. Silica's is 9.9 eV against a measured 8.9 (Afanas'ev and Stesmans, 2000).", "The quick quench leaves defects in some films, such as molecules of water, or silicon with under four anions."], "against_photoemission": "This very pair wasn't compared. In the check's SiO₂ on multilayer MoTe₂, the insulator's conduction edge over the channel's valence edge is 0.28 eV below one group's measured value. This design may miss by another amount.", "this_stack": {"electron_barrier_ev": 2.863, "hole_barrier_ev": 4.698, "r2scan_gap_at_one_k_point_ev": 1.515}, "mean_of_all_stacks": {"electron_barrier_ev": 2.535, "hole_barrier_ev": 5.03, "percent_with_a_gap": 100.0}, "partly_crystallised": false, "strongest_bragg_peak_of_the_cations": 0.241, "closest_pair_across_without_hydrogen": {"atoms": "Te–O", "angstrom": 2.95}, "hydrogens_on_no_anion": 0, "oxygens_with_two_or_more_hydrogens": 1, "silicons_with_under_four_anions": 0, "quench_ps": 13.8, "structure_from_learned_potential": {"lattice_angstrom": [[12.271, 0.0, 0.0], [-6.135, 10.627, 0.0], [0.0, 0.0, 27.898]], "sites_fractional": [["Mo", 0.1573, 0.6478, 0.0737], ["Te", 0.8268, 0.3162, 0.0083], ["Te", 0.8232, 0.3145, 0.1373], ["Mo", 0.3238, 0.981, 0.0728], ["Te", 0.9918, 0.648, 0.0087], ["Te", 0.9897, 0.6467, 0.138], ["Mo", 0.1569, 0.1476, 0.0736], ["Te", 0.8215, 0.8113, 0.0114], ["Te", 0.8242, 0.8144, 0.1379], ["Mo", 0.3239, 0.4814, 0.0742], ["Te", 0.9909, 0.1481, 0.0092], ["Te", 0.9916, 0.1486, 0.1382], ["Mo", 0.4902, 0.8143, 0.0739], ["Te", 0.1577, 0.4813, 0.0091], ["Te", 0.1571, 0.4812, 0.1383], ["Mo", 0.4903, 0.314, 0.0725], ["Te", 0.1563, 0.9807, 0.0087], ["Te", 0.1573, 0.9809, 0.1372], ["Mo", 0.6543, 0.6463, 0.0743], ["Te", 0.3232, 0.3147, 0.0094], ["Te", 0.3247, 0.3132, 0.138], ["Mo", 0.8249, 0.9823, 0.0739], ["Te", 0.4893, 0.6472, 0.0096], ["Te", 0.4896, 0.6479, 0.1391], ["Mo", 0.6594, 0.1486, 0.0719], ["Te", 0.3236, 0.8134, 0.009], ["Te", 0.3237, 0.8156, 0.138], ["Mo", 0.8244, 0.4815, 0.073], ["Te", 0.4903, 0.147, 0.008], ["Te", 0.4936, 0.1485, 0.1358], ["Mo", 0.9913, 0.8135, 0.0736], ["Te", 0.6572, 0.4819, 0.0089], ["Te", 0.6558, 0.4793, 0.1368], ["Mo", 0.9915, 0.3151, 0.0737], ["Te", 0.6581, 0.9792, 0.0089], ["Te", 0.6578, 0.983, 0.1375], ["O", 0.925, 0.7538, 0.5099], ["Si", 0.7471, 0.3872, 0.4641], ["O", 0.2554, 0.1702, 0.8346], ["O", 0.4793, 0.4839, 0.6964], ["O", 0.1145, 0.5991, 0.7154], ["O", 0.9132, 0.9538, 0.912], ["O", 0.4022, 0.1831, 0.4815], ["O", 0.114, 0.4999, 0.481], ["O", 0.7339, 0.6788, 0.3453], ["Si", 0.6352, 0.1029, 0.4791], ["O", 0.3378, 0.2357, 0.7085], ["O", 0.8464, 0.8954, 0.3889], ["O", 0.4481, 0.157, 0.6476], ["Si", 0.2291, 0.0305, 0.8422], ["O", 0.1854, 0.3282, 0.4689], ["Si", 0.3661, 0.1265, 0.694], ["Si", 0.3021, 0.9368, 0.3416], ["O", 0.491, 0.7642, 0.2787], ["Al", 0.4868, 0.0764, 0.8586], ["Si", 0.0532, 0.7124, 0.385], ["Al", 0.1634, 0.2355, 0.8475], ["O", 0.0829, 0.77, 0.7424], ["O", 0.4561, 0.1172, 0.7398], ["Si", 0.6855, 0.8245, 0.6933], ["O", 0.3078, 0.7385, 0.4816], ["Si", 0.6024, 0.5587, 0.3335], ["Al", 0.3846, 0.962, 0.7655], ["Si", 0.4629, 0.8429, 0.3183], ["Si", 0.7936, 0.5277, 0.6348], ["O", 0.6247, 0.2058, 0.5832], ["O", 0.8332, 0.9055, 0.6797], ["O", 0.2063, 0.3315, 0.3594], ["O", 0.5022, 0.715, 0.4478], ["O", 0.0825, 0.9392, 0.8567], ["Si", 0.6376, 0.992, 0.6392], ["Al", 0.4798, 0.5324, 0.543], ["O", 0.6162, 0.3806, 0.4505], ["O", 0.2421, 0.9707, 0.7878], ["O", 0.4748, 0.4108, 0.5132], ["O", 0.3484, 0.3945, 0.7723], ["Si", 0.5538, 0.0596, 0.377], ["O", 0.9697, 0.3194, 0.3601], ["Si", 0.552, 0.5537, 0.6474], ["O", 0.6388, 0.672, 0.5394], ["Si", 0.843, 0.0452, 0.5097], ["O", 0.2747, 0.5525, 0.79], ["Si", 0.3697, 0.0517, 0.5062], ["O", 0.88, 0.6087, 0.6789], ["O", 0.8825, 0.3023, 0.5791], ["O", 0.027, 0.5825, 0.3632], ["O", 0.497, 0.5966, 0.3561], ["Si", 0.9946, 0.2678, 0.5792], ["Al", 0.5146, 0.8716, 0.8487], ["O", 0.5985, 0.4302, 0.3486], ["O", 0.9288, 0.3326, 0.7061], ["O", 0.3449, 0.5493, 0.5148], ["O", 0.0125, 0.1231, 0.3759], ["O", 0.3414, 0.1137, 0.2208], ["Si", 0.4116, 0.7034, 0.4941], ["Si", 0.1924, 0.7178, 0.7485], ["O", 0.3212, 0.2855, 0.2838], ["O", 0.3056, 0.5314, 0.4116], ["O", 0.6756, 0.7815, 0.7505], ["O", 0.9386, 0.1332, 0.5515], ["O", 0.5787, 0.9826, 0.3341], ["O", 0.5497, 0.2697, 0.2813], ["O", 0.8318, 0.4073, 0.4187], ["Si", 0.1381, 0.9221, 0.7409], ["O", 0.4884, 0.0298, 0.4941], ["O", 0.2377, 0.9908, 0.6971], ["O", 0.1581, 0.5345, 0.8745], ["O", 0.7142, 0.0512, 0.5091], ["O", 0.4741, 0.9666, 0.8129], ["Si", 0.8139, 0.7508, 0.3924], ["Si", 0.2304, 0.4181, 0.7664], ["O", 0.5875, 0.2022, 0.3634], ["O", 0.4186, 0.7536, 0.3659], ["O", 0.8776, 0.2553, 0.795], ["O", 0.8233, 0.5022, 0.5023], ["O", 0.2292, 0.9436, 0.4948], ["Si", 0.4718, 0.3315, 0.467], ["Si", 0.7585, 0.2621, 0.6115], ["Al", 0.9099, 0.4233, 0.3659], ["O", 0.3334, 0.0276, 0.8753], ["O", 0.3779, 0.0616, 0.565], ["O", 0.5588, 0.2138, 0.826], ["O", 0.5492, 0.9973, 0.8937], ["O", 0.1949, 0.7027, 0.8064], ["O", 0.8582, 0.6032, 0.5861], ["O", 0.5651, 0.5627, 0.278], ["O", 0.7798, 0.3885, 0.6379], ["Si", 0.8514, 0.3332, 0.7547], ["O", 0.6552, 0.5113, 0.6381], ["Si", 0.1851, 0.433, 0.5027], ["O", 0.7397, 0.6948, 0.4417], ["O", 0.1739, 0.3991, 0.7127], ["O", 0.0393, 0.9669, 0.745], ["Al", 0.7728, 0.7436, 0.4999], ["O", 0.4567, 0.5191, 0.6041], ["Si", 0.4319, 0.3721, 0.7334], ["Si", 0.9198, 0.6227, 0.5337], ["O", 0.325, 0.8307, 0.7312], ["Si", 0.2547, 0.6276, 0.8348], ["O", 0.0033, 0.171, 0.7233], ["Al", 0.9338, 0.0061, 0.7208], ["O", 0.1223, 0.3051, 0.8002], ["O", 0.9066, 0.0738, 0.4579], ["O", 0.4011, 0.3514, 0.4222], ["Si", 0.6403, 0.328, 0.3325], ["O", 0.0838, 0.258, 0.2907], ["O", 0.1637, 0.8348, 0.3586], ["Al", 0.9556, 0.1724, 0.7892], ["O", 0.6375, 0.0695, 0.4228], ["Al", 0.6451, 0.8202, 0.5566], ["O", 0.1954, 0.3312, 0.8963], ["O", 0.0317, 0.2632, 0.6358], ["O", 0.4025, 0.9814, 0.3863], ["O", 0.0902, 0.7309, 0.4433], ["O", 0.6179, 0.7034, 0.6592], ["Si", 0.9588, 0.956, 0.8577], ["O", 0.0404, 0.9638, 0.4436], ["O", 0.3877, 0.7272, 0.8578], ["Al", 0.278, 0.3786, 0.4179], ["O", 0.3008, 0.4883, 0.282], ["O", 0.9348, 0.7344, 0.387], ["O", 0.6224, 0.915, 0.6893], ["O", 0.3092, 0.0589, 0.3188], ["O", 0.1234, 0.3714, 0.5546], ["O", 0.6514, 0.8786, 0.8337], ["O", 0.003, 0.1023, 0.8402], ["Si", 0.4324, 0.6517, 0.3973], ["Si", 0.9575, 0.015, 0.4172], ["Al", 0.4529, 0.6099, 0.2882], ["O", 0.3491, 0.8674, 0.3025], ["Si", 0.744, 0.8726, 0.7958], ["O", 0.7903, 0.8934, 0.5205], ["O", 0.7309, 0.4815, 0.2413], ["Al", 0.1461, 0.6536, 0.4846], ["Al", 0.9667, 0.59, 0.7212], ["O", 0.8391, 0.0102, 0.7708], ["Al", 0.3706, 0.178, 0.2781], ["O", 0.8469, 0.8491, 0.8252], ["Si", 0.0464, 0.2512, 0.3484], ["O", 0.7377, 0.1438, 0.6458], ["Al", 0.0778, 0.8612, 0.4733], ["Si", 0.4879, 0.0979, 0.6025], ["O", 0.5448, 0.3573, 0.7573], ["O", 0.7878, 0.3919, 0.3221], ["Si", 0.2375, 0.3443, 0.2989], ["O", 0.89, 0.4769, 0.7646], ["O", 0.063, 0.6592, 0.5343], ["O", 0.6984, 0.2598, 0.7457], ["O", 0.5045, 0.9839, 0.6245], ["O", 0.4993, 0.7832, 0.5372], ["Si", 0.5755, 0.2474, 0.7701], ["O", 0.7084, 0.2521, 0.4886], ["Si", 0.0353, 0.2973, 0.6912], ["O", 0.6867, 0.9285, 0.6016], ["H", 0.5954, 0.3331, 0.256], ["H", 0.6978, 0.5365, 0.2495], ["H", 0.3284, 0.0298, 0.2216], ["H", 0.7849, 0.4845, 0.2677], ["H", 0.5859, 0.0073, 0.9253], ["H", 0.2483, 0.3323, 0.9219], ["H", 0.1703, 0.4664, 0.8862], ["H", 0.8664, 0.8732, 0.9277]]}, "structure_after_r2scan": {"lattice_angstrom": [[12.271, 0.0, 0.0], [-6.135, 10.627, 0.0], [0.0, 0.0, 27.898]], "sites_fractional": [["Mo", 0.1414, 0.6279, 0.0729], ["Te", 0.8123, 0.2973, 0.008], ["Te", 0.8084, 0.2952, 0.1369], ["Mo", 0.311, 0.9626, 0.072], ["Te", 0.9766, 0.6278, 0.0075], ["Te", 0.9755, 0.6272, 0.138], ["Mo", 0.1407, 0.1274, 0.0732], ["Te", 0.8077, 0.7916, 0.0108], ["Te", 0.809, 0.7936, 0.1368], ["Mo", 0.3092, 0.4633, 0.073], ["Te", 0.9772, 0.1309, 0.0085], ["Te", 0.9762, 0.1287, 0.1384], ["Mo", 0.4757, 0.7937, 0.0727], ["Te", 0.1421, 0.4619, 0.0086], ["Te", 0.1428, 0.4623, 0.138], ["Mo", 0.4762, 0.2933, 0.0718], ["Te", 0.1423, 0.9615, 0.0083], ["Te", 0.1425, 0.9601, 0.1366], ["Mo", 0.638, 0.6256, 0.0729], ["Te", 0.3079, 0.2945, 0.0094], ["Te", 0.3101, 0.2952, 0.137], ["Mo", 0.8117, 0.9639, 0.0729], ["Te", 0.474, 0.6274, 0.0078], ["Te", 0.4745, 0.6281, 0.1382], ["Mo", 0.6446, 0.1287, 0.0712], ["Te", 0.3089, 0.794, 0.0081], ["Te", 0.3096, 0.7957, 0.137], ["Mo", 0.81, 0.4634, 0.0725], ["Te", 0.4771, 0.128, 0.0069], ["Te", 0.4808, 0.1288, 0.1356], ["Mo", 0.9772, 0.7923, 0.0727], ["Te", 0.6423, 0.4618, 0.0079], ["Te", 0.6399, 0.4595, 0.1362], ["Mo", 0.977, 0.2953, 0.0734], ["Te", 0.644, 0.9599, 0.0086], ["Te", 0.6433, 0.9626, 0.1367], ["O", 0.9309, 0.7596, 0.5103], ["Si", 0.7533, 0.3949, 0.4643], ["O", 0.2546, 0.17, 0.8347], ["O", 0.4859, 0.4824, 0.6949], ["O", 0.1139, 0.6013, 0.7153], ["O", 0.911, 0.9525, 0.9122], ["O", 0.4076, 0.1898, 0.4811], ["O", 0.1188, 0.5066, 0.4813], ["O", 0.7372, 0.6839, 0.3455], ["Si", 0.641, 0.1098, 0.4785], ["O", 0.3397, 0.2358, 0.7088], ["O", 0.8501, 0.9003, 0.3889], ["O", 0.4511, 0.1577, 0.6484], ["Si", 0.2279, 0.0304, 0.8428], ["O", 0.19, 0.3347, 0.4695], ["Si", 0.3684, 0.1267, 0.6947], ["Si", 0.3085, 0.9418, 0.3413], ["O", 0.4988, 0.7698, 0.2793], ["Al", 0.486, 0.0759, 0.8607], ["Si", 0.0585, 0.7182, 0.3844], ["Al", 0.164, 0.2364, 0.8484], ["O", 0.0829, 0.7718, 0.7429], ["O", 0.4575, 0.1175, 0.7406], ["Si", 0.6873, 0.8274, 0.6934], ["O", 0.3141, 0.7451, 0.4804], ["Si", 0.606, 0.5627, 0.3337], ["Al", 0.3847, 0.9624, 0.7669], ["Si", 0.4704, 0.8487, 0.3185], ["Si", 0.7974, 0.5323, 0.6347], ["O", 0.6275, 0.2104, 0.5832], ["O", 0.8349, 0.908, 0.68], ["O", 0.2089, 0.3401, 0.361], ["O", 0.5093, 0.7191, 0.4485], ["O", 0.0811, 0.9388, 0.8564], ["Si", 0.6405, 0.9954, 0.6387], ["Al", 0.4846, 0.539, 0.5429], ["O", 0.6223, 0.3891, 0.4515], ["O", 0.2424, 0.972, 0.7882], ["O", 0.4781, 0.4156, 0.514], ["O", 0.3527, 0.3996, 0.771], ["Si", 0.5594, 0.0659, 0.3765], ["O", 0.9718, 0.3228, 0.3608], ["Si", 0.5554, 0.5573, 0.6464], ["O", 0.6443, 0.6781, 0.5393], ["Si", 0.8477, 0.0512, 0.5093], ["O", 0.2743, 0.5534, 0.7898], ["Si", 0.3751, 0.0584, 0.5057], ["O", 0.8769, 0.6101, 0.6805], ["O", 0.8853, 0.3069, 0.5795], ["O", 0.0331, 0.5885, 0.3626], ["O", 0.5007, 0.5995, 0.3568], ["Si", 0.9977, 0.2729, 0.5793], ["Al", 0.5145, 0.8722, 0.8503], ["O", 0.6049, 0.4362, 0.3498], ["O", 0.9297, 0.3348, 0.7061], ["O", 0.349, 0.5553, 0.515], ["O", 0.0179, 0.1277, 0.3759], ["O", 0.3364, 0.1261, 0.2206], ["Si", 0.4167, 0.7091, 0.4937], ["Si", 0.1929, 0.7193, 0.7486], ["O", 0.33, 0.2946, 0.2894], ["O", 0.3106, 0.5401, 0.4124], ["O", 0.6768, 0.7846, 0.7504], ["O", 0.9428, 0.1387, 0.5514], ["O", 0.5851, 0.9901, 0.3334], ["O", 0.5552, 0.2789, 0.2811], ["O", 0.8387, 0.4182, 0.4189], ["Si", 0.1391, 0.9242, 0.7412], ["O", 0.4945, 0.0371, 0.4941], ["O", 0.24, 0.9913, 0.6975], ["O", 0.1543, 0.5339, 0.8733], ["O", 0.719, 0.0572, 0.5089], ["O", 0.4726, 0.9662, 0.8143], ["Si", 0.8188, 0.7557, 0.3921], ["Si", 0.2322, 0.4194, 0.7663], ["O", 0.592, 0.2083, 0.3634], ["O", 0.43, 0.7631, 0.3671], ["O", 0.8815, 0.2588, 0.7953], ["O", 0.8293, 0.5083, 0.5034], ["O", 0.2348, 0.9498, 0.4938], ["Si", 0.4773, 0.3388, 0.4673], ["Si", 0.7608, 0.266, 0.6118], ["Al", 0.9146, 0.4293, 0.3657], ["O", 0.3316, 0.0263, 0.8756], ["O", 0.3814, 0.0675, 0.5646], ["O", 0.5588, 0.2125, 0.827], ["O", 0.5494, 0.9971, 0.8948], ["O", 0.1945, 0.7033, 0.8063], ["O", 0.8709, 0.6097, 0.5874], ["O", 0.5687, 0.566, 0.2783], ["O", 0.7817, 0.3922, 0.6383], ["Si", 0.8535, 0.3355, 0.7553], ["O", 0.66, 0.5188, 0.6339], ["Si", 0.1896, 0.4395, 0.5032], ["O", 0.7466, 0.6996, 0.4419], ["O", 0.1751, 0.4014, 0.7127], ["O", 0.0418, 0.9706, 0.745], ["Al", 0.7789, 0.7494, 0.5], ["O", 0.4587, 0.5253, 0.6037], ["Si", 0.4348, 0.3729, 0.733], ["Si", 0.9275, 0.6293, 0.5341], ["O", 0.326, 0.8325, 0.7317], ["Si", 0.2543, 0.6279, 0.8349], ["O", 0.0043, 0.1735, 0.7233], ["Al", 0.9353, 0.009, 0.7209], ["O", 0.1253, 0.3047, 0.7997], ["O", 0.9114, 0.0802, 0.4576], ["O", 0.4071, 0.3611, 0.4228], ["Si", 0.6451, 0.334, 0.3322], ["O", 0.0896, 0.2632, 0.2916], ["O", 0.1695, 0.8417, 0.3589], ["Al", 0.9579, 0.1744, 0.7898], ["O", 0.6433, 0.0756, 0.4223], ["Al", 0.6503, 0.8263, 0.5559], ["O", 0.1984, 0.3372, 0.8953], ["O", 0.0339, 0.2665, 0.6358], ["O", 0.4084, 0.9867, 0.3864], ["O", 0.094, 0.736, 0.4429], ["O", 0.6191, 0.7057, 0.6596], ["Si", 0.9577, 0.9561, 0.8583], ["O", 0.0432, 0.9679, 0.4439], ["O", 0.3875, 0.7266, 0.8578], ["Al", 0.2833, 0.3874, 0.4186], ["O", 0.3042, 0.4947, 0.2829], ["O", 0.9404, 0.7408, 0.3859], ["O", 0.6242, 0.918, 0.6888], ["O", 0.3172, 0.0635, 0.3178], ["O", 0.1266, 0.378, 0.5551], ["O", 0.6512, 0.8811, 0.8333], ["O", 0.0031, 0.1031, 0.8406], ["Si", 0.4395, 0.6576, 0.3975], ["Si", 0.9615, 0.0201, 0.417], ["Al", 0.4574, 0.6145, 0.2873], ["O", 0.3537, 0.8689, 0.3035], ["Si", 0.7447, 0.8754, 0.7959], ["O", 0.7958, 0.8994, 0.5201], ["O", 0.7374, 0.4879, 0.2409], ["Al", 0.1525, 0.6608, 0.4838], ["Al", 0.9668, 0.593, 0.722], ["O", 0.8405, 0.0132, 0.7709], ["Al", 0.3759, 0.1858, 0.2781], ["O", 0.8472, 0.8509, 0.8247], ["Si", 0.0505, 0.2566, 0.349], ["O", 0.7396, 0.1473, 0.646], ["Al", 0.0827, 0.8666, 0.4729], ["Si", 0.4908, 0.1015, 0.6023], ["O", 0.5459, 0.3571, 0.7582], ["O", 0.7928, 0.3967, 0.3224], ["Si", 0.2428, 0.3516, 0.3004], ["O", 0.8919, 0.4791, 0.7653], ["O", 0.0713, 0.6678, 0.5337], ["O", 0.7, 0.2612, 0.7466], ["O", 0.5076, 0.9866, 0.6232], ["O", 0.5036, 0.7878, 0.5373], ["Si", 0.5767, 0.2473, 0.7713], ["O", 0.715, 0.259, 0.4881], ["Si", 0.0364, 0.2997, 0.6914], ["O", 0.6919, 0.9335, 0.6013], ["H", 0.6012, 0.3453, 0.2564], ["H", 0.7079, 0.5471, 0.2464], ["H", 0.3103, 0.038, 0.2203], ["H", 0.7922, 0.495, 0.2675], ["H", 0.5802, 0.0031, 0.9274], ["H", 0.2405, 0.3347, 0.924], ["H", 0.1684, 0.4694, 0.8876], ["H", 0.8652, 0.8737, 0.9294]]}, "definitions": "The barrier for holes is the channel's valence edge less the insulator's, and that for electrons is the insulator's conduction edge less the channel's. By our own rule, the glass's valence edge passes over one filled level for every 20 anions, which in oxides usually puts it 0.2 to 0.7 eV under the highest, and with nitrogen can put it further. Its conduction edge passes over up to as many empty levels that are spread over fewer than ten atoms.", "run_times": ["r²SCAN and HSE06 on the channel in our DFT code, 2 runs (3 to 12 atoms): 17 to 235 s each on 16 vCPUs (AMD EPYC, Intel Xeon).", "melt, quench and vibrations of the glass with PET-MAD, 6 runs (114 atoms): 998 to 3,211 s each on 4 vCPUs (AMD EPYC, Intel Xeon).", "r²SCAN relaxation of the glass in our DFT code, 6 runs (114 atoms): 89 to 119 s each on 16 vCPUs (AMD EPYC).", "levels of the glass in our DFT code, once with HSE06 and twice with dielectric-dependent PBE0, 6 runs (114 atoms): 182 to 553 s each on 16 vCPUs (AMD EPYC).", "melt and quench of the film with PET-MAD, 16 runs (166 atoms): 1,006 to 2,527 s each on 4 vCPUs (AMD EPYC, Intel Xeon).", "relaxation of the sheet on the film with PET-MAD and D3, 16 runs (202 atoms): 273 to 831 s each on 4 vCPUs (AMD EPYC, Intel Xeon).", "r²SCAN+rVV10 relaxation of the stack in our DFT code, 16 runs (202 atoms): 99 to 163 s each on 16 vCPUs (AMD EPYC, Intel Xeon)."]}